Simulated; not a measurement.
{"material": "amorphous Mo₇₂Ti₁₆Ta₁₂", "nominal_atomic_percent": {"Mo": 72.0, "Ta": 12.0, "Ti": 16.0}, "how_its_cells_were_made": "The learned potential PET-MAD-S 1.6 cooled 6 melts of about 100 atoms (starting temperature 2100 to 2600 K) at 17 to 190 K/ps, with its pressure corrected to DFT's, to 45% of their starting temperature, and then to 300 K in a few ps. VASP, in r²SCAN at one k-point, without spin, then relaxed each glass's atoms and volume at 0 K. So fast a quench leaves more disorder than a real glass has, and the composition may really crystallise or unmix.", "remarks": ["Some of these results are doubtful; see the notes after them."], "cells": 5, "density": {"method": "The volume that VASP's r²SCAN gave after the learned potential's quench.", "known_error": "Against 31 measured amorphous metals it was 3% high on average, and its root-mean-square error in a change was 9%.", "g_per_cm3": 9.9}, "resistivity": {"method": "Calculated by the Kubo–Greenwood formula, in r²SCAN without spin, by our plane-wave PAW DFT code, at 500 eV on a shifted 3×3×3 mesh. The formula's delta function is broadened to a half-width of 0.1 eV at 1/e of its height. The cells' conductivities are averaged over the axes and then over the cells. The structure is VASP's relaxed one, with no thermal motion, so the temperature enters only by the Fermi function. Spin–orbit coupling, localisation beyond the cell, and a real sample's impurities, voids and surfaces are left out.", "known_error": "It narrowly missed our bar on 93 measured amorphous metals with under 40% of Mn, Fe and Co. It was about 10% low on average, and the root-mean-square error of the logarithm was 26% (32% among films), against 53% for one constant. By a split made afterwards, the 71 that are based on transition metals give 21% against 28%, with 83% of clearly different pairs in the right order, where our bar is 85%. All ten that measure over 300 µΩ cm came out at 0.4 to 0.7 of that. Only one of the 93 held nitrogen, and none was a boride or phosphide of an early transition metal.", "numerical_tests": "In tests on other cells, a 4×4×4 mesh moved seven resistivities by −2 to +7%. In PBEsol, 200 atoms moved three glasses' by about 1%, and raised a better conductor's by 19%. Our own sum on VASP's matrix elements agreed within 3% in three cells, in r²SCAN and PBEsol.", "cautions": ["Some of these results are doubtful; see the notes after them."], "at_300_k_microohm_cm": 116.0, "its_standard_error_over_the_cells": 1.0, "by_cell_microohm_cm": {"1": 116.0, "2": 113.0, "3": 119.0, "4": 117.0, "5": 117.0}, "at_other_broadenings_microohm_cm": {"0.05 eV": 119.0, "0.2 eV": 115.0, "0.4 eV": 113.0}, "notes_on_the_results": {"cautions": ["In cell 1, Bragg reflections are stronger than in most of our glasses, and such partial order can lower the resistivity.", "Among the checked alloys that were calculated at 100 to 200 µΩ cm, one constant did as well as this method (22%), so a small difference from another such alloy may not be real."]}}, "thermal_conductivity": {"method": "The electrons' part is from the same Kubo–Greenwood sums, in r²SCAN without spin, by our plane-wave PAW DFT code. The vibrations' part is by the harmonic theory of Allen and Feldman, in r²SCAN without spin, by our plane-wave PAW DFT code. That relaxed the atoms of cells 1 and 2 again, and found the force constants by perturbation theory, at 500 eV and Γ with the levels smeared by 0.2 eV. They were interpolated to 4×4×4 wavevectors, and the theory's delta function was given a standard deviation of 0.54 meV. The structure is frozen at every temperature. Anharmonicity and the long free paths of sound waves are left out.", "known_error": "It failed our check on 17 totals from laboratories, with a root-mean-square error of the logarithm of 44%, against 42% for a guess from one resistivity for all. Without one paper's three Fe–Sn films, whose values are indirect, those are 27 and 39%. By a split made afterwards, the seven non-magnetic ones, all bulk glasses of Zr or Pd, give 9 and 15%, but are too few to judge by. The electrons' part has the resistivity's error. In five non-magnetic glasses the vibrations' part was 0.4 to 0.8 of what the measured total leaves after the Wiedemann–Franz law. Only room temperature was compared.", "total_at_300_k_w_per_m_k": 6.93, "electrons_part_at_300_k_w_per_m_k": 6.25, "their_lorenz_number_v2_per_k2": 2.43e-08, "vibrations_part_at_300_k_w_per_m_k": 0.68, "total_by_temperature_w_per_m_k": {"100 K": 2.62, "150 K": 3.75, "200 K": 4.83, "250 K": 5.88, "300 K": 6.93, "400 K": 9.03, "500 K": 11.1, "600 K": 13.3}}, "thermopower": {"method": "The same Kubo–Greenwood sums, in r²SCAN without spin, by our plane-wave PAW DFT code.", "known_error": "It isn't converged in the mesh or the broadening, and halving or doubling that flipped its sign in about a third of 270 alloys. In three papers' nine glasses, eight of them based on Ca or Ga, its sign was right, and its root-mean-square error was 4 µV/K, against 6 for guessing zero. It didn't follow their changes with composition.", "at_300_k_microvolt_per_k": 1.3, "its_standard_error_over_the_cells": 1.0, "at_other_broadenings_microvolt_per_k": {"0.05 eV": 0.9, "0.2 eV": 1.5}}, "density_of_states": {"method": "Our sums over the same levels, in r²SCAN without spin, by our plane-wave PAW DFT code, each broadened by exp(−x²/s²) with s = 0.15 eV, and counting both spins.", "known_error": "It wasn't checked against measurements. A measured Sommerfeld coefficient is larger than the bare one, by the electrons' coupling to vibrations and spins.", "at_the_fermi_level_per_ev_and_atom": 0.87, "bare_sommerfeld_coefficient_mj_per_k2_and_mole_of_atoms": 2.1, "by_depth_below_the_fermi_level_per_ev_and_atom": {"0.5 eV": 1.0, "1 eV": 1.11, "1.5 eV": 1.22, "2 eV": 1.32, "2.5 eV": 1.33, "3 eV": 1.08, "3.5 eV": 0.95, "4 eV": 1.12, "4.5 eV": 0.99, "5 eV": 0.25, "5.5 eV": 0.11, "6 eV": 0.11, "6.5 eV": 0.06, "7 eV": 0.03, "7.5 eV": 0.0, "8 eV": 0.0}}, "thermodynamics": {"method": "Our harmonic sums over the modes of cells 1 and 2, in r²SCAN without spin, by our plane-wave PAW DFT code, at constant volume and with no part for electrons or spins.", "known_error": "They weren't checked against measurements. They leave out anharmonicity, expansion, the glass transition and the configurational entropy.", "heat_capacity_j_per_g_k": {"100 K": 0.162, "150 K": 0.204, "200 K": 0.223, "250 K": 0.233, "300 K": 0.239, "400 K": 0.245, "500 K": 0.248, "600 K": 0.25}, "vibrational_entropy_at_300_k_j_per_k_and_mole_of_atoms": 34.0, "zero_point_energy_mev_per_atom": 30.6}, "notes_on_the_results": {"remarks": ["4 of the 6 melts showed Bragg peaks at first, and ended amorphous only when cooled again, faster.", "1 of the 6 melts ended with crystallites or stacked layers, and is left out."]}, "run_times": ["r²SCAN ground state and Kubo–Greenwood sums in our DFT code, 5 runs (100 atoms): 369 to 400 s each on 16 vCPUs (AMD EPYC).", "r²SCAN relaxation, perturbation theory and Allen–Feldman sums in our DFT code, 2 runs (100 atoms): 897 to 967 s each on 16 vCPUs (AMD EPYC)."]}